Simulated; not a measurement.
{"step": "CH3F* → CH3* + F*", "face": "θ-CuAl₂(101)", "about": "Part of a network of reactions for the thermal atomic layer deposition of CuAl2 on itself. The slab was cut from the crystal at rev-vdW-DF2's lattice (a = 6.044, c = 4.870 Å), and is 6.3 Å thick, with its lowest 42% of atoms held and Al and Cu outermost. In rev-vdW-DF2 its surface energy is 20% above that of the lowest face that was tried, (001), at chemical potentials midway between those of the film's equilibria with its two neighbouring solids. In rev-vdW-DF2's tests of this slab with Cl, CO and an adatom, a finer k-mesh than the energies' moved an energy of adsorption by up to 0.03 eV (2.5%), a wider cell (where the site was the same) by 0.01 eV (1.1%), and more held layers by 0.11 eV (10.4%), where the percentages are of those energies' mean size. By rev-vdW-DF2's static energies this ending would take up more Al even at the film's Al-poor limit, so a lone fragment here binds to a face that would probably be partly covered. The film is taken to be this form of the crystal, though it may grow in another, or be amorphous.", "method": "Plane-wave PAW DFT in our DFT code. rev-vdW-DF2 made the structures and vibrations, from starts that learned potentials proposed, and r²SCAN+rVV10, optB88-vdW and RPBE are single points on those structures. optB88-vdW is close kin to rev-vdW-DF2, so their agreement shows little, and RPBE has no dispersion, so it binds large fragments too weakly. A star marks what is adsorbed. Each fragment is alone in its cell on a clean face, where a film that grows is crowded and rough. Energies are electronic, with no zero-point energy unless they say so. The slab is Al48Cu24, with its lowest 30 atoms held, in a cell of 1.41 nm² by 22.5 Å, with a dipole correction. Its k-mesh is 2×2 shifted for structures and 3×3 shifted for energies, which are extrapolated from a Gaussian smearing of 0.2 eV. Each energy had a search for lower electronic states. rev-vdW-DF2's also tested for a magnet, and the other methods have spin only where it found one. Wavenumbers are with the slab held still, so by the reduced mass the stretch of a bond to one of its atoms is too low, by up to about half where that atom is much the lighter. Reactants and products are each at their lowest found, and apart, from runs that aren't among those timed here. Free molecules and solids were relaxed in rev-vdW-DF2 too, in cells and meshes of their own, and each method has one cutoff for them and the slab. Atoms count as bonded within 1.22 times the sum of their covalent radii plus 0.1 Å, and hollows of different stacking aren't told apart.", "search": "The learned potential PET-MAD began 18 scans and 40 guesses with the bonds half made, and refined the lowest, which it also tried at 24 other places. Another learned potential climbed from 32 copies of the lowest tops. DFT tried 3 of the lowest paths, and a lower one may exist. Moves between sites and conformers are taken to be faster than the step. One calculator jumped between all these structures, which is the likely cause of any warning on its trajectory's energy.", "known_errors": ["Against 15 barriers of small molecules on Ru, Rh, Ir and NiAl, derived from measurements (three are those of functionals that match molecular beams, one of them RPBE), the mean absolute error was 0.41 eV (46% of the mean size) in rev-vdW-DF2, 0.50 (55%) in r²SCAN+rVV10, 0.35 (39%) in optB88-vdW and 0.16 (18%) in RPBE. On average rev-vdW-DF2 put the 7 from the gas 0.56 eV (77%) too low, the 5 splittings on the surface 0.29 eV (31%) too low and the 3 recombinations 0.28 eV (22%) too high. In rev-vdW-DF2, 29 differences between them of over 0.2 eV (0.87 on average) were 58% off, and 86% had the right sign. So rev-vdW-DF2 missed our pass mark (0.2 eV and 25%, with differences under 50% off and 85% right in sign). RPBE met it. Trends between faces are barely tested. No measured case had a halogen, a precursor or a large ligand, or was on Mo or a silicide.", "A random 162 steps were searched again on PET-MAD alone, about three times as hard and from another seed. In rev-vdW-DF2 its top was over 0.1 eV lower (about 14% of a typical barrier) in 24, and that much higher in 11. Only 10 of the lower ones were converged saddles that lead to the products, and those were at most 0.5 eV lower.", "As a test of the program alone, VASP made r²SCAN+rVV10 single points on the same structures for 1099 steps of smaller fragments without spin. Its barriers differed from our DFT code's by a mean 0.004 eV (0.6% of their mean size), and by at most 0.03."], "outcome": "The top is a saddle that was converged on DFT's forces, with a negative curvature along its mode. DFT relaxations from its two sides gave the structures before and after it. Those could stop at 0.05 eV/Å, so either may be a shelf and no true minimum.", "top_above_the_reactants_eV": {"rev-vdW-DF2": 0.41, "r²SCAN+rVV10": 0.34, "optB88-vdW": 0.37, "RPBE": 0.5, "range": "0.16 eV, 40% of their mean size (0.07 eV without RPBE)"}, "top_above_the_free_molecule_eV": {"rev-vdW-DF2": 0.19, "r²SCAN+rVV10": 0.11, "optB88-vdW": 0.11, "RPBE": 0.56, "range": "0.45 eV, 186% of their mean size (0.08 eV without RPBE)", "signs": "agree"}, "reaction_energy_eV": {"rev-vdW-DF2": -2.18, "r²SCAN+rVV10": -2.5, "optB88-vdW": -2.24, "RPBE": -2.04, "range": "0.46 eV, 21% of their mean size (0.32 eV without RPBE)", "signs": "agree"}, "rates": {"about": "By transition-state theory, at kT/h over the highest in free energy of the top and the two sides, with no tunnelling, diffusion or count of equivalent paths. Where two fragments meet, a constant is per site, and is to be multiplied by both coverages. The adsorbate's atoms vibrate harmonically on a rigid slab, with imaginary modes and those under 50 cm⁻¹ raised to that, which understates the entropy of what is loosely bound.", "°C": [200, 300, 400], "forward": {"rev-vdW-DF2_zero_point_change_to_the_top_eV": -0.1, "rev-vdW-DF2_prefactor_over_the_top_at_300_°C_per_s": "1.6e+12", "log10_rate_constant_per_s": {"rev-vdW-DF2": [8.8, 9.5, 9.9], "r²SCAN+rVV10": [9.5, 10.0, 10.4], "optB88-vdW": [9.2, 9.8, 10.2], "RPBE": [7.8, 8.7, 9.2], "range": [1.7, 1.3, 1.2], "range_without_RPBE": [0.7, 0.5, 0.5]}}, "backward": {"rev-vdW-DF2_zero_point_change_to_the_top_eV": -0.01, "rev-vdW-DF2_prefactor_over_the_top_at_300_°C_per_s": "1.7e+13", "log10_rate_constant_per_s": {"rev-vdW-DF2": [-14.3, -9.4, -6.0], "r²SCAN+rVV10": [-17.0, -11.7, -8.0], "optB88-vdW": [-14.6, -9.7, -6.3], "RPBE": [-13.7, -9.0, -5.7], "range": [3.3, 2.7, 2.3], "range_without_RPBE": [2.7, 2.3, 2.0]}}, "from_the_gas": {"about": "Of an ideal gas that is trapped at every collision, and then either leaves or takes this step, on 15 sites a nm².", "collisions_per_site_and_s_at_10_Pa": [14000.0, 13000.0, 12000.0], "log10_chance_per_collision": {"rev-vdW-DF2": [-3.4, -2.9, -2.6], "r²SCAN+rVV10": [-2.5, -2.2, -2.0], "optB88-vdW": [-2.5, -2.2, -2.0], "RPBE": [-7.3, -6.2, -5.3], "range": [4.8, 4.0, 3.3], "range_without_RPBE": [0.9, 0.7, 0.6]}}}, "in_rev-vdW-DF2": {"apart": {"CH3F*": "no bond to the slab", "CH3*": "C to 1 Al", "F*": "F to 1 Al"}, "along_the_path": {"before": {"eV_against_the_top_on_the_structures_mesh": -0.4, "parting_C1–F5_Å": 1.42, "bonded": "no bond to the slab"}, "top": {"eV_against_the_top_on_the_structures_mesh": 0.0, "parting_C1–F5_Å": 1.87, "bonded": "F to 1 Al"}, "after": {"eV_against_the_top_on_the_structures_mesh": -2.09, "parting_C1–F5_Å": 3.09, "bonded": "C to 1 Al and 1 Cu; F to 1 Al"}}, "at_the_top": {"bonds_to_the_slab_Å": {"F5–Al(s)": [1.8]}, "own_bonds_Å": {"C1–H2": 1.09, "C1–H3": 1.09, "C1–H4": 1.09}, "bader_charge_e": -0.46, "bader_charges_e": {"C1": 0.1, "H2": 0.08, "H3": 0.07, "H4": 0.08, "F5": -0.79}, "work_function_eV": {"clean": 4.6, "with_it": 4.19}, "moment_of_the_cell_μB": 0.31, "largest_move_of_a_slab_atom_Å": 0.12, "wavenumbers_cm-1": "508i 44 60 82 89 122 356 715 727 1033 1374 1376 3016 3185 3203", "structure_Å": "C1 0.00 0.00 2.89; H2 0.96 0.41 2.57; H3 -0.90 0.56 2.65; H4 -0.02 -0.65 3.76; F5 -0.11 -1.38 1.64; Al(s) -0.81 -1.34 -0.02"}}, "notes": ["No barrier was sought between the gas and its adsorbed state."], "run_times": ["a search for a fragment's poses with the learned potential PET-MAD (77 atoms): 235 s on 16 vCPUs (Intel Xeon).", "a search for a step's saddles with the learned potential PET-MAD (77 atoms): 1,122 s on 16 vCPUs (AMD EPYC).", "rev-vdW-DF2 search for a saddle and its ends in our DFT code, with the learned potential PET-MAD choosing the steps, 2 runs (77 atoms): 858 to 1,284 s each on 16 vCPUs (AMD EPYC).", "rev-vdW-DF2 relaxation of a slab in our DFT code (72 atoms): 53 s on 16 vCPUs (Intel Xeon).", "rev-vdW-DF2 single point on a slab in our DFT code, with a search for lower electronic states, 4 runs (72 to 77 atoms): 18 to 579 s each on 16 vCPUs (AMD EPYC, Intel Xeon).", "r²SCAN+rVV10 single point on a slab in our DFT code, with a search for lower electronic states, 3 runs (72 to 77 atoms): 152 to 582 s each on 16 vCPUs (AMD EPYC, Intel Xeon).", "optB88-vdW single point on a slab in our DFT code, with a search for lower electronic states, 3 runs (72 to 77 atoms): 28 to 246 s each on 16 vCPUs (AMD EPYC).", "RPBE single point on a slab in our DFT code, with a search for lower electronic states, 3 runs (72 to 77 atoms): 21 to 158 s each on 16 vCPUs (AMD EPYC, Intel Xeon).", "searches for saddles and their ends with a learned potential, and not DFT (77 atoms): 48 s on one shared H100.", "rev-vdW-DF2 force constants of an adsorbate by finite differences in our DFT code, 2 runs (77 atoms): 646 to 1,188 s each on 16 vCPUs (Intel Xeon)."]}